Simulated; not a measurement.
{"formula": "LiRu2(P2O7)2", "space_group": "P-1", "property": "magnetic ground state among collinear orders", "method": {"name": "r²SCAN", "program": "dft", "known_error": "On oxides and halides that come out as metals without a U in our tests, it told rightly whether a magnet has a net moment or is an antiferromagnet in 25 of 44, and gave moments to 32 of 38 that have no magnetic order. Its competing phases and elements may have used any of our builds. Put on one zero, their energies agreed within 0.13 meV per atom in nine of ten, but about one magnetic run in fifty ended in another state."}, "notes": ["The moments are spins alone, and a site's is that within a sphere whose radius is about 0.4 of its atom's shortest bond. That holds only a third to three quarters of a 4d or 5d ion's spin.", "A label such as Ru1 counts that element's sites, in the structure's order.", "Without a U, r²SCAN can turn an insulating oxide or halide with moments into a metal.", "r²SCAN can give a metal moments that are too large, or that the real one lacks, and can choose the wrong order."], "caution": "Some of these results are doubtful; see the notes after them.", "values": {"magnetic_order": "ferromagnetic", "kind_of_order_is_decided_in_this_method": true, "net_moment_μB_per_formula_unit": 3.0, "magnetisation_T": 0.14, "site_moments_μB": {"Ru1": 0.91, "Ru2": 0.84, "O5": 0.06, "O6": 0.07}, "spin_polarisation_at_fermi_level_percent": -100, "whole_band_gap_of_the_insulating_spin_eV": 2.38, "list_of_orders": [{"order": "parallel spins", "energy_meV_per_magnetic_atom": 0}, {"order": "spins opposed in none of the Ru1–Ru1 pairs at 4.80 Å, none of the Ru1–Ru2 pairs at 5.24 Å, all at 5.52 Å and all of the Ru1–Ru1 pairs at 6.85 Å", "energy_meV_per_magnetic_atom": 4.2}, {"order": "spins opposed in none of the Ru1–Ru1 pairs at 4.80 Å, half of the Ru1–Ru2 pairs at 5.24 Å, half at 5.52 Å and none of the Ru1–Ru1 pairs at 6.85 Å", "energy_meV_per_magnetic_atom": 5.2}, {"order": "spins opposed in all of the Ru1–Ru1 pairs at 4.80 Å, none of the Ru1–Ru2 pairs at 5.24 Å, all at 5.52 Å and none of the Ru1–Ru1 pairs at 6.85 Å", "energy_meV_per_magnetic_atom": 20}]}, "structure": {"cell": {"a": 4.796, "b": 6.851, "c": 8.07, "alpha": 91.65, "beta": 92.09, "gamma": 107.19}, "sites": [["Li", "1a", 0, 0, 0], ["Ru", "1b", 0, 0, 0.5], ["Ru", "1e", 0.5, 0.5, 0], ["P", "2i", 0.0298, 0.6419, 0.7637], ["P", "2i", 0.3848, 0.7614, 0.3037], ["O", "2i", 0.1369, 0.8207, 0.6557], ["O", "2i", 0.125, 0.3041, 0.0849], ["O", "2i", 0.186, 0.8992, 0.307], ["O", "2i", 0.1998, 0.5335, 0.3446], ["O", "2i", 0.2818, 0.5596, 0.809], ["O", "2i", 0.377, 0.2003, 0.5593], ["O", "2i", 0.4881, 0.7591, 0.1268]], "relaxed_in": "r²SCAN", "starting_structure": "a calculated one from the Materials Project"}, "ground_state": {"method": "r²SCAN", "program": "dft", "energy_above_hull_meV_per_atom": 8}, "notes_on_the_results": {"notes": ["By their coarse meshes of k-points, the list's energies can be several meV off.", "The polarisation is averaged over about 0.1 eV, and is negative since it favours the minority spin.", "This is the lowest state found from 14 collinear starts. The list's distances and energies, per Ru, are from rougher runs with fewer k-points, on the structure relaxed from parallel spins. With the full k-points, and relaxed only where that promised a gain, the best other state lies 4.2 meV per Ru higher. The list leaves out further states, from +5.2 up.", "It is a half-metal, with its gap in the majority spin.", "The ground state leaves out spin–orbit coupling, which is strong on Ru, and can change or remove the moments, and with them the order and any gap."]}}